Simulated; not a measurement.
{"subject": "a clean grain boundary", "material": "Mo (bcc)", "boundary": "Σ65 (970)[001] symmetric tilt boundary", "method": "Plane-wave PAW DFT in our DFT code, at 0 K, without vibrations or spin–orbit coupling. The cell is a periodic bicrystal of 106 atoms, with two equivalent boundaries about 15 Å apart. r²SCAN relaxed its atoms (to 0.01 eV/Å, from a shaken start in place of the program's test for saddles) and its third vector, with the other two held at r²SCAN's bulk lattice. The boundary's energy is the bicrystal's excess over the perfect crystal, on the same k-points in the plane. The work of separation is the energy to part one boundary into two faces in the same repeat, so it has no plastic work and no larger reconstruction. The faces are as the cut leaves them, and may keep part of the boundary. r²SCAN relaxed the faces on a coarser mesh, and their energy is on the bicrystal's. The values in PBEsol and RPBE are single points on r²SCAN's structures, scaled evenly to each method's own bulk volume. The bicrystal's mesh has 56 k-points, a Gaussian smearing of 0.15 eV is extrapolated to none, and the smooth cutoff's middle is 450 eV in r²SCAN, 450 eV in PBEsol and 450 eV in RPBE. The search for lower electronic states was on for these energies.", "search": "Potentials only proposed the structures. 1,068 trials, many with annealing, varied the grains' slide and the boundary's number of atoms, in repeats of up to 2 coincidence cells. Most ran on the learned potential NEP89, and the learned potential PET-MAD ranked the best. The first two searches, which were independent, ended on the same energy. r²SCAN relaxed 4 candidates, and this is the lowest that ended soundly, or the simplest within 0.003 J/m² plus 0.7% of it. The cut is the weakest that the potential found among 89 flat and wavy ones, with the two weakest compared in r²SCAN.", "lab_check": "This sort missed its lab check, of clean boundaries in metals. The median of three of our higher-energy boundaries stood for a polycrystal. The energies were measured hot, and ours are at 0 K. Works of separation are unchecked.", "our_tests": "These are of samples from all our crystals. Of 62 boundaries searched again, about three times as long and from other seeds, 4 fell by 3 to 5% in energy and no other by over 1%. In 30, grains 1.7 times as thick changed the energy by 1.3% on average (at most 6.5%), and the excess volume by 0.03 Å (10% of its mean). Relaxing 13 again, with no symmetry and the program's own tolerances and test for saddles, left 12 within 0.5%, while one grain of the other transformed. On six, VASP's r²SCAN was within 3% of our DFT code's in the work of separation, and in the energy within 4%, or 0.003 J/m² for a twin of 0.02.", "geometry": {"relation": "The upper grain is the lower one turned by 180° about the boundary's normal.", "disorientation_deg": 14.2, "lower_grain's_directions": {"x": "[001]", "y": "[7-90]"}, "r²SCAN_lattice_constants_A": [3.151, 3.151, 3.151], "in_series": ["symmetric tilt about [001], at 75.8° (the tilt angle, which is 0° on (100))"]}, "boundary_energy_J_m2": {"r²SCAN": 1.53, "PBEsol": 1.49, "RPBE": 1.378}, "work_of_separation_J_m2": {"r²SCAN": 4.84, "PBEsol": 5.09, "RPBE": 4.18}, "agreement": "The methods agree on the sign of the boundary's energy, and span 10% of r²SCAN's value. The methods agree on the sign of the work of separation, and span 19% of r²SCAN's value.", "r²SCAN_form": {"about": "A bond joins atoms within 3.8 Å. An atom is disturbed if its nearest shells, of twelve or more atoms, lie, as a root mean square, over a tenth of the shortest bond from their places in either grain. A hole's radius is the distance from its middle to the nearest nucleus. Counts are for one boundary.", "excess_volume_A3_per_A2": 0.15, "repeat_in_coincidence_cells": 1, "repeat's_area_A2": 56.6, "the_boundary's_plane_is": "no mirror or glide plane", "disturbed_atoms_per_nm2": 30.0, "net_bonds_missing_per_nm2": 0.0, "bonds_cut_in_separation_per_nm2": 58.3, "shortest_distances_A": {"bicrystal": {"Mo–Mo": 2.44}, "bulk": {"Mo–Mo": 2.73}}, "roomiest_hole's_radius_A": {"bicrystal": 2.03, "bulk": 1.76}}, "r²SCAN_sites": {"about": "The 12 most disturbed of the boundary's unlike sites, and then the bulk's.", "columns": ["element", "height_over_the_boundary_A", "in_each_repeat", "bonds", "shortest_bond_A", "mean_bond_A", "voronoi_volume_A3", "bader_charge_e"], "rows": [["Mo", 0.0, 1, 14, 2.47, 2.97, 15.6, -0.06], ["Mo", 0.01, 1, 16, 2.67, 3.13, 17.8, 0.08], ["Mo", 1.04, 2, 13, 2.44, 2.88, 15.4, -0.06], ["Mo", 1.36, 2, 15, 2.61, 3.06, 17.5, 0.06], ["Mo", 2.06, 2, 13, 2.47, 2.87, 15.3, -0.05], ["Mo", 0.0, 1, 14, 2.67, 2.95, 16.1, -0.02], ["Mo", 0.0, 1, 14, 2.61, 2.9, 15.5, 0.01], ["Mo", 1.16, 2, 14, 2.61, 2.95, 16.1, -0.02], ["Mo", 2.57, 2, 14, 2.61, 2.97, 16.7, 0.03], ["Mo", 3.09, 2, 14, 2.52, 2.93, 15.4, -0.03], ["Mo", 1.1, 2, 14, 2.6, 2.9, 15.5, 0.0], ["Mo", 2.32, 2, 14, 2.61, 2.93, 15.9, -0.01], ["Mo", "bulk", null, 14, 2.73, 2.91, 15.6, 0.0]]}, "r²SCAN_other_forms": [{"repeat_in_coincidence_cells": 2, "boundary_energy_J_m2": 1.685, "excess_volume_A3_per_A2": 0.19}, {"repeat_in_coincidence_cells": 1, "boundary_energy_J_m2": 1.746, "excess_volume_A3_per_A2": 0.17}], "r²SCAN_structure": {"about": "The relaxed bicrystal, in Cartesian Å. One boundary lies at z = 14.83, and the other at about 0.", "cell": [[3.151, 0.0, 0.0], [1.575, 17.962, 0.0], [0.0, 0.0, 29.586]], "atoms": ["Mo 3.16 9.76 0.03", "Mo 1.58 12.01 0.03", "Mo 3.15 14.22 0.04", "Mo 1.58 16.38 0.04", "Mo 2.22 0.76 1.07", "Mo 0.69 3.00 1.13", "Mo 2.25 5.22 1.20", "Mo 3.73 7.35 1.39", "Mo 1.80 9.65 2.09", "Mo 3.32 11.90 2.23", "Mo 1.78 14.11 2.35", "Mo 3.45 16.25 2.61", "Mo 0.50 0.53 3.12", "Mo 2.12 2.80 3.33", "Mo 0.51 4.99 3.50", "Mo 2.02 7.15 3.77", "Mo 3.47 9.37 4.17", "Mo 1.86 11.64 4.42", "Mo 3.47 13.84 4.64", "Mo 1.95 16.00 4.90", "Mo 2.01 0.26 5.24", "Mo 0.46 2.50 5.52", "Mo 2.01 4.71 5.76", "Mo 3.54 6.89 6.03", "Mo 1.93 9.11 6.34", "Mo 3.50 11.34 6.61", "Mo 1.96 13.54 6.87", "Mo 3.56 15.74 7.14", "Mo 2.00 17.96 7.43", "Mo 1.99 2.22 7.72", "Mo 3.53 4.41 7.99", "Mo 1.93 6.62 8.25", "Mo 3.51 8.85 8.52", "Mo 1.97 11.06 8.84", "Mo 3.58 13.24 9.10", "Mo 2.04 15.45 9.34", "Mo 3.59 17.70 9.62", "Mo 0.37 1.95 9.96", "Mo 1.89 4.12 10.22", "Mo 3.43 6.32 10.44", "Mo 1.90 8.59 10.69", "Mo 3.59 10.80 11.09", "Mo 2.09 12.96 11.36", "Mo 3.70 15.15 11.53", "Mo 2.08 17.43 11.74", "Mo 1.87 1.71 12.26", "Mo 3.35 3.85 12.51", "Mo 1.74 6.05 12.63", "Mo 3.37 8.30 12.76", "Mo 2.16 10.60 13.47", "Mo 3.83 12.74 13.67", "Mo 2.27 14.95 13.73", "Mo 3.80 17.20 13.79", "Mo 1.57 8.20 14.83", "Mo 3.15 5.95 14.83", "Mo 1.57 3.74 14.83", "Mo 3.15 1.58 14.83", "Mo 2.51 17.20 15.86", "Mo 4.03 14.96 15.93", "Mo 2.48 12.75 15.99", "Mo 0.99 10.61 16.19", "Mo 2.93 8.31 16.89", "Mo 1.40 6.06 17.03", "Mo 2.95 3.85 17.14", "Mo 1.28 1.72 17.40", "Mo 4.22 17.44 17.91", "Mo 2.60 15.16 18.12", "Mo 4.21 12.97 18.30", "Mo 2.71 10.81 18.56", "Mo 1.25 8.59 18.96", "Mo 2.86 6.33 19.22", "Mo 1.26 4.13 19.43", "Mo 2.78 1.96 19.70", "Mo 2.72 17.70 20.04", "Mo 4.27 15.46 20.31", "Mo 2.72 13.25 20.55", "Mo 1.18 11.07 20.82", "Mo 2.79 8.86 21.13", "Mo 1.22 6.62 21.41", "Mo 2.77 4.42 21.67", "Mo 1.16 2.22 21.93", "Mo 2.72 0.00 22.22", "Mo 2.74 15.75 22.52", "Mo 1.20 13.55 22.78", "Mo 2.80 11.34 23.04", "Mo 1.22 9.11 23.32", "Mo 2.76 6.90 23.63", "Mo 1.14 4.72 23.89", "Mo 2.69 2.51 24.14", "Mo 1.14 0.26 24.41", "Mo 4.35 16.01 24.75", "Mo 2.83 13.84 25.02", "Mo 1.29 11.64 25.23", "Mo 2.83 9.38 25.48", "Mo 1.13 7.16 25.89", "Mo 2.64 5.00 26.15", "Mo 1.02 2.81 26.32", "Mo 2.64 0.53 26.53", "Mo 2.85 16.25 27.05", "Mo 1.37 14.11 27.30", "Mo 2.98 11.91 27.42", "Mo 1.36 9.66 27.56", "Mo 2.56 7.36 28.27", "Mo 0.90 5.22 28.46", "Mo 2.45 3.01 28.52", "Mo 0.93 0.76 28.58"]}, "run_times": ["search for the boundary's low forms, on the learned potential NEP89 (in LAMMPS) and the learned potential PET-MAD, 2 runs: 475 s each on 16 vCPUs (AMD EPYC).", "r²SCAN relaxation of the bulk, in our DFT code (1 atoms): 12 s on 16 vCPUs (AMD EPYC).", "r²SCAN relaxation of one form of the boundary, with single points of it and of the perfect crystal, in our DFT code, 3 runs (106 to 112 atoms): 919 to 1,533 s each on 16 vCPUs (AMD EPYC).", "r²SCAN relaxation of one form of the boundary, with single points of it and of the perfect crystal, in our DFT code (210 atoms): 1,359 s on 32 vCPUs (AMD EPYC).", "r²SCAN single points of the bicrystal and the perfect crystal, in our DFT code, 3 runs (106 to 210 atoms): 1,949 to 6,216 s each on 32 vCPUs (AMD EPYC, Intel Xeon).", "search for the weakest cut, on the learned potential PET-MAD (106 atoms): 83 s on 16 vCPUs (AMD EPYC).", "r²SCAN relaxation and single point of the cleaved cell, in our DFT code, 2 runs (106 atoms): 1,864 to 2,478 s each on 32 vCPUs (AMD EPYC).", "PBEsol relaxation of the bulk, in our DFT code (1 atoms): 13 s on 16 vCPUs (AMD EPYC).", "PBEsol single points of the bicrystal and the perfect crystal, in our DFT code (106 atoms): 2,319 s on 16 vCPUs (AMD EPYC).", "PBEsol single point of the cleaved cell, in our DFT code (106 atoms): 1,232 s on 32 vCPUs (Intel Xeon).", "RPBE relaxation of the bulk, in our DFT code (1 atoms): 13 s on 16 vCPUs (AMD EPYC).", "RPBE single points of the bicrystal and the perfect crystal, in our DFT code (106 atoms): 2,038 s on 16 vCPUs (AMD EPYC).", "RPBE single point of the cleaved cell, in our DFT code (106 atoms): 1,486 s on 32 vCPUs (Intel Xeon).", "r²SCAN single points of the bicrystal and the perfect crystal, in our DFT code, in which at least one calculation stopped for want of memory: 2,400 s on 32 vCPUs (AMD EPYC)."]}